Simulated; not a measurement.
{"formula": "TlGa3I8", "space_group": "C2/m", "property": "electric field gradients and quadrupole couplings", "method": {"name": "r²SCAN+rVV10", "program": "dft", "known_error": "In our tests on 74 crystals, 83 quadrupole couplings of various elements lay typically 10% from the measured ones, and within 25% four times in five, though small ones can be far off."}, "notes": ["The gradients are for atoms at rest. Vzz is the tensor's principal value of largest size. A coupling is the size of eQVzz/h, for the isotope's tabulated quadrupole moment Q (Stone, IAEA, INDC(NDS)-0833, 2021). A site's number counts its element's sites in the structure's order.", "Spin–orbit coupling is left out, which can move the gradients at and beside Tl and I. In our tests it moved some heavy elements' by next to nothing, and Bi's in Bi₂Se₃ by over half.", "We haven't compared a gradient at Tl with measurement, so the known error doesn't cover it.", "The remaining notes are on the crystal's structure and ground state.", "Without spin–orbit coupling, the gap in r²SCAN+rVV10 of a halide of Tl or Pb is typically about 10% too narrow."], "caution": "The crystal's structure or ground state is in some doubt; see the notes after the results.", "values": {"sites": {"Tl": {"Vzz_1e21_V_per_m2": -9.38, "asymmetry": 0.57}, "Ga1": {"Vzz_1e21_V_per_m2": -1.51, "asymmetry": 0.19, "isotope": "69Ga", "quadrupole_coupling_size_MHz": 6.24, "highest_NQR_line_MHz": 3.14}, "Ga2": {"Vzz_1e21_V_per_m2": -1.99, "asymmetry": 0.08, "isotope": "69Ga", "quadrupole_coupling_size_MHz": 8.22, "highest_NQR_line_MHz": 4.12}, "I1": {"Vzz_1e21_V_per_m2": 62.8, "asymmetry": 0.28, "Vzz_axis": "towards a neighbouring Ga", "isotope": "127I", "quadrupole_coupling_size_MHz": 1045, "highest_NQR_line_MHz": 309}, "I2": {"Vzz_1e21_V_per_m2": 62.1, "asymmetry": 0.15, "Vzz_axis": "towards a neighbouring Ga", "isotope": "127I", "quadrupole_coupling_size_MHz": 1033, "highest_NQR_line_MHz": 308}, "I3": {"Vzz_1e21_V_per_m2": 52.4, "asymmetry": 0.14, "Vzz_axis": "towards a neighbouring Ga", "isotope": "127I", "quadrupole_coupling_size_MHz": 871, "highest_NQR_line_MHz": 260}}}, "structure": {"cell": {"a": 11.507, "b": 8.35, "c": 10.68, "beta": 93.51}, "sites": [["Tl", "2a", 0, 0, 0], ["Ga", "2c", 0, 0, 0.5], ["Ga", "4i", 0.4043, 0, 0.7398], ["I", "4i", 0.28, 0, 0.5345], ["I", "4i", 0.304, 0, 0.9461], ["I", "8j", 0.0377, 0.2512, 0.7391]], "relaxed_in": "r²SCAN+rVV10", "starting_structure": "a calculated one from the Alexandria database"}, "ground_state": {"method": "r²SCAN+rVV10", "program": "dft", "energy_above_hull_meV_per_atom": 62, "magnetic_order": "none"}, "notes_on_the_results": {"notes": ["By Löwdin's projections, I1's p orbital along the axis of Vzz holds 1.43 electrons, and the two across it 1.87 each on average; I2's p orbital along the axis of Vzz holds 1.44 electrons, and the two across it 1.88 each on average; I3's p orbital along the axis of Vzz holds 1.47 electrons, and the two across it 1.84 each on average. These counts move charge from anions to cations, so they compare only between sites with like neighbours, and to about 0.03 electron. In our tests such counts followed large changes of a gradient, but not always those of about 10%.", "The remaining notes are on the crystal's structure and ground state.", "The crystal's relaxation moved far from the starting structure."]}, "run_times": {"this_property": ["r²SCAN+rVV10 single point with electric field gradients (12 atoms, 96 k-points): 16 s on 16 vCPUs (Intel Xeon).", "r²SCAN+rVV10 single point (12 atoms, 96 k-points): 9 s on 16 vCPUs (AMD EPYC).", "Together these used 6.7 vCPU-minutes."]}}